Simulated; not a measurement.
{"material": "amorphous Si₈₄Ba₁₆ oxide", "family": "silicate glasses and oxynitrides", "design": {"base": "Si", "second": "Ba", "second_percent": 16, "third": null, "third_percent": 0, "fourth": null, "fourth_percent": 0, "nitrogen": 0}, "nominal_atomic_percent": {"Ba": 5.63, "O": 64.79, "Si": 29.58}, "method": "One cell of this glass, which learned potentials quenched from the melt and DFT then relaxed. One cell's values scatter about the glass's. Springs kept the hot anions from pairing. So fast a quench leaves more disorder than a real glass has, and the composition may really crystallise or unmix. VASP then calculated the cells in r²SCAN+rVV10 at one k-point, without spin. A cell counts as relaxed if no force is over 0.15 eV/Å. A learned potential proposes how the ions follow a strain or a field, and directions in which it slides are pinned. That can leave one cell's modulus a fifth too high. The moduli are Voigt's averages, an upper bound. Neighbours are counted within 1.32 times the cation's usual distance to its three nearest anions, and their means are over the cations. The mean bond length averages each kind of bond's median. The formation energy is from the elements' crystals and molecules, whose runs had their own cutoff and k-meshes, with no correction. The electrons' responses are plain r²SCAN's. The spectrum is of independent electrons on a finer mesh, with the empty bands raised by HSE06's shift. Tauc's line is fitted where α is 30,000 to 200,000 per cm, and no gap is given where it ends well below the cells' lowest transitions. The index is at 633 nm, from ε∞ in a finite field, with that spectrum's dispersion.", "check_against_measurements": {"summary": "Against measurements on dense films and bulk glasses of oxides and oxynitrides, this method's mean error, and its root-mean-square error in a change, were: density 1% low and 5% (45 cases); Young's modulus 18% low and 21% (29 cases); index 1% high and 3% (34 cases); dielectric constant κ 3% low and 37% (76 cases); Tauc gap 13% low and 23% (31 cases, and 1 with no value). Over amorphous materials of all sorts, they were 1% high and 2% for 50 bond lengths, and 1% high and 13% for 53 coordination numbers. No formation energy or thermal conductivity was compared.", "properties": {"density": {"bar": "met", "least_change_taken_as_resolved": "12%"}, "Young's modulus": {"bar": "missed, with an error in a change of 21% (23% among films), against a bar of 11% and 64% for predicting no change", "least_change_taken_as_resolved": "26%"}, "refractive index": {"bar": "missed, with an error in a change of 4.1% among films, against a bar of 3.5% and 19% for predicting no change", "least_change_taken_as_resolved": "7%"}, "dielectric constant κ": {"bar": "missed, with an error in a change of 37% (45% among films), against a bar of 15% and 90% for predicting no change", "least_change_taken_as_resolved": "57%"}, "Tauc gap": {"bar": "missed, with an error in a change of 23%, against a bar of 9% and 39% for predicting no change", "least_change_taken_as_resolved": "26%"}, "mean bond length": {"bar": "missed, with an error in a change of 2.7% among films, against a bar of 2% and 22% for predicting no change", "least_change_taken_as_resolved": "4%"}, "mean coordination number": {"bar": "missed, with an error in a change of 13% (15% among films), against a bar of 10% and 69% for predicting no change", "least_change_taken_as_resolved": "17%"}}}, "atoms_in_the_cell": {"Ba": 6, "O": 64, "Si": 29}, "density_g_per_cm3": 3.008, "youngs_modulus_gpa": 54.202, "mean_coordination": 4.714, "mean_bond_length_angstrom": 2.011, "formation_energy_ev_per_atom": -3.046, "static_dielectric_constant": 5.872, "refractive_index": 1.557, "tauc_gap_ev": 6.61, "bulk_modulus_gpa": 39.748, "shear_modulus_gpa": 21.294, "electronic_dielectric_constant": 2.391, "hse06_gap_between_levels_at_gamma_ev": 5.405, "failures": [], "structure_from_the_learned_potential": {"cubic_cell_side_angstrom": 11.421, "positions_angstrom": {"Ba": [[6.611, 4.63, 5.658], [0.624, 1.204, 3.51], [2.059, 5.047, 3.524], [1.458, 1.014, 7.673], [6.129, 0.423, 8.69], [1.558, 8.477, 6.075]], "O": [[2.912, 8.517, 2.239], [9.418, 3.925, 10.198], [11.209, 1.045, 1.134], [2.068, 6.391, 1.01], [7.337, 6.985, 5.747], [2.239, 6.232, 7.844], [3.833, 10.804, 10.636], [9.561, 1.932, 3.931], [3.349, 1.246, 4.9], [0.711, 7.51, 10.531], [11.085, 5.362, 0.318], [4.671, 4.179, 9.814], [9.19, 8.692, 6.693], [10.836, 0.962, 9.854], [5.406, 6.67, 9.646], [11.25, 10.489, 6.571], [7.594, 0.188, 4.718], [1.799, 0.953, 10.746], [9.563, 4.243, 5.089], [4.648, 6.676, 1.613], [6.281, 0.257, 0.62], [4.137, 1.625, 0.36], [9.229, 4.028, 7.577], [6.423, 5.396, 0.148], [2.582, 11.062, 1.52], [6.95, 9.294, 3.556], [4.365, 4.702, 7.295], [4.551, 3.588, 4.392], [7.187, 4.773, 9.084], [3.516, 8.202, 11.143], [0.274, 4.843, 6.719], [9.382, 10.563, 8.562], [7.133, 2.563, 3.695], [3.147, 6.312, 5.394], [6.849, 9.644, 6.208], [11.134, 7.592, 1.497], [0.524, 9.743, 2.636], [6.511, 2.796, 1.169], [7.285, 7.25, 1.939], [8.639, 11.376, 10.941], [11.362, 3.716, 3.209], [3.125, 10.633, 6.577], [2.621, 2.627, 2.835], [5.083, 10.708, 4.679], [7.015, 8.122, 8.169], [11.172, 8.585, 8.312], [8.777, 3.99, 2.438], [0.321, 7.543, 4.09], [6.375, 4.961, 2.689], [7.889, 9.59, 1.15], [9.439, 8.632, 3.063], [11.103, 2.355, 6.397], [4.61, 7.312, 7.239], [2.564, 10.328, 4.061], [0.194, 5.127, 9.258], [4.713, 9.131, 9.028], [7.733, 2.206, 8.868], [0.441, 3.086, 10.857], [2.245, 3.721, 8.388], [8.268, 0.572, 2.196], [1.975, 9.443, 9.383], [10.949, 9.891, 10.558], [4.97, 1.364, 2.793], [4.266, 2.077, 8.187]], "Si": [[6.62, 10.299, 4.765], [5.939, 5.19, 10.025], [7.63, 8.24, 6.627], [7.938, 8.641, 2.462], [3.598, 6.096, 6.872], [1.214, 4.966, 8.04], [10.941, 4.337, 10.5], [3.323, 7.442, 1.113], [5.483, 7.787, 8.505], [10.222, 9.671, 7.443], [10.417, 3.774, 6.458], [9.868, 3.565, 3.618], [3.919, 3.586, 8.457], [6.185, 6.133, 1.568], [2.144, 9.894, 2.563], [3.051, 0.442, 0.173], [3.911, 2.311, 3.719], [5.471, 1.531, 1.278], [0.522, 6.696, 0.481], [9.922, 11.059, 10.012], [7.81, 11.169, 0.889], [3.588, 11.085, 5.142], [8.13, 1.256, 3.655], [8.399, 3.63, 8.94], [7.198, 3.588, 2.414], [11.051, 8.338, 2.929], [0.468, 8.859, 9.726], [3.468, 9.36, 10.033], [0.295, 1.511, 11.167]]}}, "structure_relaxed_by_dft": {"cubic_cell_side_angstrom": 11.37, "positions_angstrom": {"Ba": [[6.616, 4.574, 5.67], [0.616, 1.174, 3.569], [2.073, 5.023, 3.476], [1.486, 1.019, 7.662], [6.098, 0.343, 8.617], [1.552, 8.412, 6.037]], "O": [[2.874, 8.458, 2.234], [9.348, 3.866, 10.136], [11.118, 1.002, 1.16], [2.026, 6.353, 0.964], [7.309, 6.938, 5.711], [2.262, 6.215, 7.853], [3.814, 10.787, 10.561], [9.529, 1.947, 3.917], [3.315, 1.245, 4.939], [0.692, 7.479, 10.428], [10.934, 5.399, 0.308], [4.641, 4.134, 9.799], [9.163, 8.674, 6.605], [10.759, 1.013, 9.815], [5.38, 6.627, 9.616], [11.211, 10.489, 6.471], [7.608, 0.183, 4.739], [1.762, 0.967, 10.706], [9.549, 4.269, 5.032], [4.609, 6.627, 1.577], [6.229, 0.226, 0.637], [4.098, 1.64, 0.378], [9.205, 4.024, 7.512], [6.423, 5.348, 0.15], [2.567, 11.001, 1.51], [6.911, 9.263, 3.558], [4.359, 4.658, 7.28], [4.541, 3.562, 4.414], [7.14, 4.725, 9.007], [3.484, 8.187, 11.084], [0.29, 4.88, 6.683], [9.337, 10.557, 8.474], [7.098, 2.544, 3.692], [3.117, 6.267, 5.379], [6.808, 9.594, 6.222], [11.09, 7.658, 1.441], [0.516, 9.725, 2.695], [6.474, 2.764, 1.168], [7.245, 7.204, 1.952], [8.57, 11.323, 10.868], [11.333, 3.701, 3.138], [3.124, 10.555, 6.601], [2.606, 2.59, 2.84], [5.086, 10.715, 4.708], [7.032, 8.054, 8.153], [11.122, 8.582, 8.219], [8.729, 3.976, 2.405], [0.348, 7.448, 4.035], [6.312, 4.924, 2.692], [7.864, 9.526, 1.146], [9.395, 8.579, 3.091], [11.123, 2.391, 6.317], [4.631, 7.265, 7.193], [2.594, 10.271, 4.065], [0.176, 5.082, 9.224], [4.723, 9.09, 8.983], [7.704, 2.164, 8.724], [0.416, 3.104, 10.906], [2.229, 3.698, 8.365], [8.227, 0.555, 2.196], [1.974, 9.419, 9.301], [10.901, 9.879, 10.469], [4.941, 1.334, 2.814], [4.229, 2.027, 8.165]], "Si": [[6.606, 10.26, 4.778], [5.916, 5.143, 9.984], [7.613, 8.188, 6.597], [7.902, 8.592, 2.473], [3.601, 6.055, 6.849], [1.216, 4.958, 8.02], [10.851, 4.323, 10.476], [3.284, 7.4, 1.09], [5.49, 7.738, 8.47], [10.179, 9.674, 7.348], [10.402, 3.799, 6.398], [9.841, 3.572, 3.567], [3.899, 3.544, 8.437], [6.151, 6.091, 1.563], [2.138, 9.849, 2.575], [3.022, 0.454, 0.173], [3.889, 2.288, 3.743], [5.427, 1.508, 1.293], [0.482, 6.697, 0.447], [9.862, 11.043, 9.935], [7.768, 11.105, 0.885], [3.58, 11.033, 5.167], [8.109, 1.248, 3.651], [8.36, 3.591, 8.854], [7.154, 3.567, 2.408], [11.005, 8.303, 2.923], [0.463, 8.839, 9.639], [3.462, 9.336, 9.965], [0.261, 1.517, 11.156]]}}, "run_times": ["melt and quench on the learned potential PET-MAD-S 1.6 (with VASP's single points, to correct its pressure), 6 runs (99 to 102 atoms): 5,795 to 7,757 s each on 4 vCPUs (AMD EPYC).", "r²SCAN+rVV10 relaxation in VASP, 6 runs (99 to 102 atoms): 391 to 1,772 s each on 16 vCPUs (AMD EPYC).", "r²SCAN response to a field in VASP, 4 runs (99 to 102 atoms): 1,266 to 2,093 s each on 16 vCPUs (AMD EPYC, Intel Xeon).", "r²SCAN+rVV10 force constants in VASP, 4 runs (99 to 102 atoms): 465 to 1,018 s each on 16 vCPUs (AMD EPYC, Intel Xeon).", "r²SCAN+rVV10 elastic constants in VASP, 6 runs (99 to 102 atoms): 881 to 1,642 s each on 16 vCPUs (AMD EPYC).", "HSE06 levels in VASP, 4 runs (99 to 102 atoms): 195 to 243 s each on 16 vCPUs (AMD EPYC, Intel Xeon).", "r²SCAN optical spectrum in VASP, 4 runs (99 to 102 atoms): 498 to 1,015 s each on 16 vCPUs (AMD EPYC, Intel Xeon).", "r²SCAN response to a field in VASP (again, by damped steps, as the Born charges had missed their sum rule) (99 atoms): 2,363 s on 16 vCPUs (AMD EPYC)."]}